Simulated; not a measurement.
{"formula": "Cs2LiCr(CN)6", "space_group": "P2_1/c", "property": "Bader charges", "method": {"name": "r²SCAN, with Bader's analysis of the density", "program": "our DFT code", "known_error": "In our tests on over 100 crystals, our DFT code's and VASP's mean charges of an element differed by 0.01 e in the median, and by about 0.3 e at most, in perchlorates, where our DFT code's match a calculation with all the electrons."}, "notes": ["A Bader charge is not an oxidation state: in a salt it's usually smaller, and in an alloy it also counts how the atoms share the space.", "Our own script averages the atoms' charges, and gives any maximum of the density on a bond between two like atoms of a non-metal or metalloid to those atoms.", "The remaining notes are on the crystal's structure and ground state.", "r²SCAN can choose the wrong magnetic order, or give one to a crystal that really has none."], "caution": "The crystal's structure or ground state is in some doubt; see the notes after the results.", "structure": {"cell": {"a": 7.513, "b": 7.615, "c": 13.043, "beta": 124.81}, "sites": [["Cs", "4e", 0.2409, 0.0333, 0.7496], ["Li", "2a", 0, 0, 0], ["Cr", "2d", 0.5, 0, 0.5], ["C", "4e", 0.2708, 0.1653, 0.4839], ["C", "4e", 0.344, 0.0033, 0.3104], ["C", "4e", 0.3169, 0.7116, -0.0175], ["N", "4e", 0.1412, 0.2402, 0.9751], ["N", "4e", 0.2534, 0.007, 0.2025], ["N", "4e", 0.211, 0.6686, 0.4712]], "relaxed_in": "r²SCAN", "starting_structure": "a measured one from the Crystallography Open Database"}, "values": {"mean_charges_e": {"Cs": 0.92, "Li": 0.92, "Cr": 1.65, "C": 0.71, "N": -1.44}, "mean_basin_volumes_Å3": {"Cs": 40.9, "Li": 3.3, "Cr": 8.2, "C": 12.6, "N": 22.3}}, "ground_state": {"method": "r²SCAN", "program": "our DFT code", "energy_above_hull_meV_per_atom": 160, "magnetic_order": "antiferromagnetic"}, "notes_on_the_results": {"notes": ["The remaining notes are on the crystal's structure and ground state.", "The spins lie 7.5 Å or more apart and hardly couple, so they would be paramagnetic at all but the lowest temperatures.", "Without a U, the gap in r²SCAN of a compound with moments on an open d shell can be several times too narrow."]}, "run_times": {"this_property": ["Our DFT code, r²SCAN single point with Bader charges (32 atoms, 72 k-points, spin-polarised): 2.0 min on 16 vCPUs (AMD EPYC)."]}}